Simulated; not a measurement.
{"formula": "Sc4MgRh2", "space_group": "R-3m", "property": "optical response and colour of a metal", "method": {"name": "r²SCAN", "program": "dft", "known_error": "In our tests on 21 metals, its reflectance near 633 nm missed the measured one by 4 percentage points in the median, but by 19 to 28 in copper, TiN and AuAl₂, and in an earlier test by 38 in VN."}, "notes": ["The spectrum is that of independent particles, without local fields or spin–orbit coupling. The free electrons' damping isn't calculated, but taken as 0.1 eV. The transitions between bands are smeared by 0.1 eV, and their lifetimes, which would smooth peaks and dips, are left out.", "A reflectance is a flat surface's at normal incidence, and the colour is that of its mirror reflection in daylight. They and ε are means over polarisations. The film is free-standing and has that mean ε, and the sunlight is AM1.5G. The sphere is far smaller than the wavelength, and a value for a range is a mean over photon energy. The dip is the lowest clear local minimum from 390 to 750 nm, and its place is only rough.", "The lowest plasmon is taken as the first energy at which ε₁ rises through zero with an ε₂ under 2, or under 5 if that zero is sharp. The strongest peak of energy loss can lie far higher. Over 8 eV ε₁ often grazes zero, so the plasmon can be many eV wide, and another zero could have counted. Its energy hasn't been tested against measurement."], "structure": {"cell": {"a": 4.786, "c": 21.141}, "sites": [["Sc", "6c", 0, 0, 0.1355], ["Sc", "6c", 0, 0, 0.3847], ["Mg", "3a", 0, 0, 0], ["Rh", "6c", 0, 0, 0.2556]], "relaxed_in": "r²SCAN", "starting_structure": "a calculated one from the Alexandria database"}, "values": {"unscreened_plasma_energy_of_free_electrons_eV": 3.23, "least_unscreened_plasma_energy_over_polarisations_eV": 2.86, "polarisation_of_plasmon_and_onset": "across c", "lowest_plasmon_eV": 12.4, "interband_onset_eV": null, "reflectance_percent": {"450 nm": 42, "550 nm": 38, "633 nm": 43, "650 nm": 43}, "permittivity_at_633_nm": {"ε1": 2.0, "ε2": 13}, "dip_in_reflectance": {"wavelength_nm": 500, "reflectance_percent": 36}, "interband_ε2": {"0.5 eV": 43, "0.75 eV": 36, "1 eV": 24, "1.25 eV": 18, "1.5 eV": 16, "2 eV": 12, "3 eV": 16, "5 eV": 8.4}, "colour_CIELAB": {"L*": 69, "a*": 6, "b*": -3, "C*": 6}, "sunlight_absorbed_by_an_opaque_piece_percent": 50, "daylight_through_a_10_nm_film_percent": 38, "width_of_hyperbolic_range_eV": 0.0, "absorption_of_a_small_sphere_in_water_um2_per_um3": {"400 to 700 nm": 14, "700 to 1350 nm": 8.4}, "mean_interband_ε2_from_800_to_2500_nm": 26}, "ground_state": {"method": "r²SCAN", "program": "dft", "energy_above_hull_meV_per_atom": 75, "magnetic_order": "none"}, "notes_on_the_results": {"notes": ["The free electrons' plasma energy is 3.23 eV (3.4 across c and 2.9 along c). The plasmon is given for light polarised across c, where the crystal conducts best. That polarisation's ε₁ first rises through zero at 1.63 eV, but with an ε₂ of 11 that is too damped to count as a plasmon. The lowest zero that is sharp, or has little loss, is the plasmon at 12.40 eV.", "Up to 8 eV, the mean ε₂ of the transitions between bands has local peaks of 18 at 3.2 eV and 3.9 at 7.2 eV. For light polarised across c, the ε₂ of the transitions between bands is already over 1 at 0.3 eV, the lowest energy that is looked at, so no onset is given. A clear window, in which it stays under 1 just above the plasmon, is looked for only where the plasmon lies under 5 eV.", "At 633 nm, by axis, ε is 3.2 + 10i across c and −0.36 + 18i along c. Depending on the polarisation, it reflects 38% across c and 52% along c, a contrast of 14 points.", "Between 0.5 and 5 eV, a small sphere of it in water absorbs with its most prominent peak at 2.16 eV, where its cross-section for each volume is 15 μm² per μm³ and ε is 3.8 + 9.2i for the polarisation that absorbs most. By 5 eV that cross-section has risen further, to 61. The sphere's plasmon needs ε₁ near −3.5 and a small ε₂.", "From 0.47 eV to 1.63 eV, ε₁ is negative for one polarisation and positive for another, and that is the widest of several such stretches. But to count as hyperbolic it has to be larger in size than ε₂ in both, and no such range is 0.05 eV wide. Within that stretch it comes nearest at 0.60 eV, where ε is −28 + 44i across c and 19 + 39i along c."]}, "run_times": {"this_property": ["r²SCAN single point with independent-particle optics (7 atoms, 500 k-points, 117 bands, k·p interpolation between the k-points): 57 s on 4 vCPUs (AMD EPYC)."]}}